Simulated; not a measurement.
{"formula": "CeAgAs2", "space_group": "P4/nmm", "property": "a calculation that gave no result", "of": {"calculation": "small strains"}, "method": {"name": "small strains, for the crystal as relaxed in r²SCAN", "program": "The DFT code for the ground state"}, "notes": ["The remaining notes are on the crystal's structure and ground state.", "A measured crystal that otherwise matches it is reported with a distortion to a lower symmetry, which the calculated one lacks.", "A real form can lie above another if it is made at high pressure or temperature. DFT can also misrank two forms, as r²SCAN puts rutile above anatase, and hcp Co above bcc.", "r²SCAN leaves the 4f electron of trivalent Ce at the Fermi level, which can make an insulator a metal. A partly filled 4f shell has several states in r²SCAN, and a calculation can end in one that is up to 0.1 eV per atom above the lowest.", "r²SCAN can give a metal moments that are too large, or that the real one lacks, and can choose the wrong order."], "caution": "The crystal's structure or ground state is in some doubt; see the notes after the results.", "structure": {"origin_choice": 2, "cell": {"a": 4.055, "c": 10.549}, "sites": [["Ce", "2c", 0.25, 0.25, 0.2748], ["Ag", "2a", 0.75, 0.25, 0], ["As", "2b", 0.75, 0.25, 0.5], ["As", "2c", 0.25, 0.25, 0.8211]], "relaxed_in": "r²SCAN", "starting_structure": "a calculated one from the Materials Project"}, "ground_state": {"method": "r²SCAN", "program": "dft", "energy_above_hull_meV_per_atom": 6, "magnetic_order": "antiferromagnetic", "kind_of_order_is_decided_in_this_method": false}, "notes_on_the_results": {"notes": ["A strained cell's electrons did not reach self-consistency.", "The remaining notes are on the crystal's structure and ground state.", "The crystal lies 6 meV per atom above another structure of this formula, one from the Materials Project in space group Pmma.", "The magnetic order is undecided, since the states that were compared may fill their orbitals differently."]}, "run_times": {"this_calculation": ["r²SCAN relaxation in a fixed cell for the elastic constants, with its SCF unconverged, 6 runs (16 atoms, 600 k-points, spin-polarised): 16 to 34 min each on 16 vCPUs (AMD EPYC), summing to 2.2 h.", "r²SCAN relaxation in a fixed cell for the elastic constants (16 atoms, 600 k-points, spin-polarised, 3 steps): 44 min on 16 vCPUs (AMD EPYC).", "Together these used 47 vCPU-hours."]}}